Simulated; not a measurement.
{"formula": "CaMnSnBr6", "space_group": "P-31c", "property": "band gap", "method": {"name": "HSE06, without phonons or spin–orbit coupling, but for the values that name the coupling", "program": "dft", "known_error": "We have no test on such magnets, and in our tests on 44 magnetic insulators of 3d metals HSE06 missed the measured gap by 0.7 eV on average."}, "notes": ["HSE06's band edges were sought on its k-mesh, at points where the ground state's bands lie at or near their edges, and where its own levels pointed to a narrower gap. So a place that symmetry doesn't fix is usually taken from those bands, and is only rough.", "Excitations within a partly filled d shell can absorb light far below this gap.", "That is with the moments along c, and is only an estimate, since a magnet's band edges may be other states in the two methods.", "Coordinates of k are in the reciprocal axes of the conventional cell.", "The remaining notes are on the crystal's structure and ground state.", "r²SCAN+U+rVV10 can choose the wrong magnetic order, or give one to a crystal that really has none."], "values": {"band_gap_eV": 3.53, "gap_type": "indirect, but nearly direct", "valence_top_at": "Γ", "conduction_bottom_at": "near k = (0.33, 0.33, 0.49)", "least_direct_gap_eV": 3.55, "least_direct_gap_at": "near k = (0.33, 0.33, 0.41)", "band_gap_with_spin_orbit_eV": 3.33, "sizes_of_the_largest_moments_within_atomic_spheres_μB": {"Mn": 4.56}}, "structure": {"cell": {"a": 7.085, "c": 12.779}, "sites": [["Ca", "2c", "1/3", "2/3", 0.25], ["Mn", "2d", "2/3", "1/3", 0.25], ["Sn", "2b", 0, 0, 0], ["Br", "12i", 0.0195, 0.3609, 0.6277]], "relaxed_in": "r²SCAN+U+rVV10 (U = 1.7 eV on Mn)", "starting_structure": "a calculated one from the Alexandria database"}, "ground_state": {"method": "r²SCAN+U+rVV10", "program": "dft", "energy_above_hull_meV_per_atom": 37, "band_gap_eV": 3.04, "band_gap_with_spin_orbit_eV": 2.84, "magnetic_order": "antiferromagnetic"}, "notes_on_the_results": {"notes": ["The gap with spin–orbit coupling is HSE06's, less the 0.20 eV that the coupling takes from the gap in r²SCAN+U+rVV10 on this structure."]}, "run_times": {"this_property": ["HSE06 single point with band energies (18 atoms, 12 k-points, bands at 4 k-points, spin-polarised): 1.8 min on 16 vCPUs (Intel Xeon).", "PBEsol+U single point (18 atoms, 2×2×2 k-mesh, spin-polarised): 15 s on 4 vCPUs (Intel Xeon).", "HSE06 single point (18 atoms, 12 k-points, spin-polarised): 40 s on 16 vCPUs (Intel Xeon).", "Together these used 40 vCPU-minutes."]}}